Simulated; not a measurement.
{"formula": "Ta4RhIr3", "space_group": "Pmmm", "property": "relaxed structure and formation energy", "method": {"name": "r²SCAN", "program": "dft", "known_error": "On alloys and other crystals with few anions or none in our tests, it missed measured formation enthalpies by 0.05 eV per atom and volumes by 1.5% on average. Its competing phases and elements may have used any of our builds. Put on one zero, their energies agreed within 0.13 meV per atom in nine of ten, but about one magnetic run in fifty ended in another state."}, "notes": ["A learned potential took the relaxation's first steps, and DFT finished it. No distortion of lower symmetry was looked for, except any that an order of spins or orbitals brings, so the crystal may be unstable against one.", "The values with spin–orbit coupling rest on a further run, with no atom moved. All the others leave it out.", "The hull is built from a list of measured and predicted phases of these elements, in the same method. Most of those were relaxed by a learned potential and then loosely by DFT, which in a few left the potential's cell as it was.", "In our tests the cohesive energies of 22 transition metals missed by 0.4 eV per atom on average, and a compound carries its elements' errors in proportion.", "The states at the Fermi level are averaged over about 0.1 eV.", "A label such as Ta1 counts that element's sites, in the structure's order.", "The formation energy is relative to bcc Ta, fcc Rh and fcc Ir.", "Our list of phases has no other structure of this formula, so none was compared."], "values": {"formation_energy_eV_per_atom": -0.617, "energy_above_hull_meV_per_atom": 18, "cohesive_energy_eV_per_atom": 7.95, "band_gap_eV": 0.0, "states_at_fermi_level_per_eV_per_atom": 0.7, "unenhanced_sommerfeld_coefficient_mJ_per_K2_per_mol_of_atoms": 1.64, "density_g_per_cm3": 18.46, "volume_Å3_per_atom": 15.78, "magnetic_order": "none", "formation_energy_with_spin_orbit_eV_per_atom": -0.623, "band_gap_with_spin_orbit_eV": 0.0, "states_at_fermi_level_with_spin_orbit_per_eV_per_atom": 0.72, "dimensions_of_bonding": 3, "is_polar": false, "nearest_neighbours_Å": {"Ta–Ir": 2.78, "Ta–Rh": 2.79}, "neighbours": {"Ta1": "4 Ir at 2.78 Å, 4 Rh at 2.79 Å and 4 Ta at 2.87 Å [cuboctahedron]", "Ta2": "8 Ir (4 at 2.79 and 4 at 2.80 Å) and 4 Ta at 2.86 Å [cuboctahedron]", "Ta3": "6 Ir at 2.79 Å, 2 Rh at 2.80 Å and 4 Ta (2 at 2.86 and 2 at 2.87 Å) [cuboctahedron]", "Rh": "8 Ta (4 at 2.79 and 4 at 2.80 Å) and 4 Ir at 2.86 Å [cuboctahedron]", "Ir1": "8 Ta at 2.79 Å and 4 Ir at 2.88 Å [cuboctahedron]", "Ir2": "8 Ta (2 at 2.78, 4 at 2.79 and 2 at 2.80 Å), 2 Rh at 2.86 Å and 2 Ir at 2.88 Å [cuboctahedron]"}, "shortest_distances_of_other_pairs_Å": {"Rh–Rh": 3.84}, "lowest_mixture_of_other_formulas": [{"formula": "TaIr", "space_group": "Cmcm", "share_of_atoms": 0.688, "formation_energy_eV_per_atom": -0.652, "structure_is_by_analogy": true}, {"formula": "TaRh2", "space_group": "I4_1/amd", "share_of_atoms": 0.188, "formation_energy_eV_per_atom": -0.633, "structure_is_from": "our own calculations"}, {"formula": "Ta3Ir", "space_group": "Pm-3n", "share_of_atoms": 0.125, "formation_energy_eV_per_atom": -0.542, "structure_is_by_analogy": true}], "energy_above_that_mixture_meV_per_atom": 18}, "structure": {"cell": {"a": 3.836, "b": 4.058, "c": 8.111}, "sites": [["Ta", "1a", 0, 0, 0], ["Ta", "1c", 0, 0, 0.5], ["Ta", "2r", 0, 0.5, 0.2507], ["Rh", "1f", 0.5, 0.5, 0], ["Ir", "1h", 0.5, 0.5, 0.5], ["Ir", "2s", 0.5, 0, 0.2486]], "relaxed_in": "r²SCAN", "before_relaxation": {"source": "a calculated one from the Alexandria database", "space_group": "Pmmm", "cell": {"a": 3.883, "b": 4.073, "c": 8.137}, "sites": [["Ta", "1a", 0, 0, 0], ["Ta", "1c", 0, 0, 0.5], ["Ta", "2r", 0, 0.5, 0.2509], ["Rh", "1f", 0.5, 0.5, 0], ["Ir", "1h", 0.5, 0.5, 0.5], ["Ir", "2s", 0.5, 0, 0.249]]}}, "notes_on_the_results": {"notes": ["The TaIr in the mixture lies 11 meV per atom below a measured form, which is in space group Pmma (COD 1523600).", "No lower state came from starting with parallel or opposed spins."]}, "run_times": {"relaxation_and_ground_state": ["The learned potential PET-MAD, first guess at the structure, which DFT may not use (8 atoms): 10 s on 4 vCPUs (Intel Xeon).", "r²SCAN single point, 11 runs (8 atoms): from 9 s (252 k-points, light settings) to 34 s (252 k-points, spin-polarised, light settings) on 4 vCPUs (AMD EPYC), summing to 3.6 min.", "r²SCAN single point, 2 runs (16 atoms, 144 k-points, spin-polarised, light settings): 13 s each on 16 vCPUs (AMD EPYC).", "r²SCAN relaxation, 2 runs (8 atoms): 9 s (294 k-points, 6 steps) and 16 s (700 k-points, 5 steps) on 16 vCPUs (AMD EPYC).", "r²SCAN single point with band energies (8 atoms, 360 k-points, bands at 296 k-points): 10 s on 16 vCPUs (AMD EPYC).", "r²SCAN single point with density of states (8 atoms, 144 k-points, 1,152-point k-mesh for the density of states): 28 s on 4 vCPUs (AMD EPYC).", "r²SCAN+SOC single point with density of states (8 atoms, 144 k-points, 1,152-point k-mesh for the density of states): 25 s on 16 vCPUs (AMD EPYC).", "Together these used 40 vCPU-minutes."]}}